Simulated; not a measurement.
{"formula": "NaPr(SeO4)2", "space_group": "P-1", "property": "lattice thermal conductivity", "of": {"temperature_K": 600}, "method": {"name": "the phonons' Boltzmann equation with three-phonon, four-phonon and isotope scattering, and wave-like tunnelling between branches, on forces from r²SCAN", "program": "Our DFT code, phono3py 4.13 and FourPhonon 1.3, with our own scripts for the force constants", "known_error": "In our tests near 300 K, some in PBEsol, crystals that were too anharmonic for this method or had imaginary modes came out at 0.3 to 4 times the measured value."}, "notes": ["The crystal is taken as perfectly ordered, and any mixing of its elements on one kind of site, as in a solid solution, would usually lower the conductivity, and greatly if their masses differ widely.", "An element's sites are numbered in the order in which the structure lists them.", "Wavevectors q are in the reciprocal axes of the conventional cell.", "Our tests of these vibrations against measurement had no crystal with a partly filled 4f shell in the core.", "The remaining notes are on the crystal's structure and ground state.", "Pr is calculated as trivalent, with its 4f electrons held in the core, so their moment and levels are left out. Its PAW file is pslibrary's, regenerated with an added f projector that was set by agreement with VASP.", "Pr's filled 4f level can really lie above the anions' bands, and narrow the gap greatly.", "The gap in r²SCAN is usually too narrow, unless a real 4f level lies inside it."], "caution": "Some of these results are doubtful; see the notes after them.", "values": {"conductivity_W_per_m_K": null}, "structure": {"cell": {"a": 6.611, "b": 7.158, "c": 7.382, "alpha": 80.85, "beta": 82.91, "gamma": 89.58}, "sites": [["Na", "2i", 0.0723, 0.1915, 0.2171], ["Pr", "2i", 0.3566, 0.694, 0.3009], ["Se", "2i", 0.1339, 0.3146, 0.7162], ["Se", "2i", 0.4274, 0.7856, 0.7883], ["O", "2i", 0.0058, 0.8534, 0.3381], ["O", "2i", 0.0327, 0.5161, 0.2613], ["O", "2i", 0.2575, 0.2443, 0.8932], ["O", "2i", 0.2725, 0.7972, 0.9784], ["O", "2i", 0.2859, 0.7865, 0.6201], ["O", "2i", 0.3213, 0.3871, 0.5481], ["O", "2i", 0.4096, 0.0356, 0.2593], ["O", "2i", 0.4358, 0.4052, 0.1812]], "relaxed_in": "r²SCAN", "starting_structure": "a calculated one from the Materials Project"}, "ground_state": {"method": "r²SCAN", "program": "our DFT code", "energy_above_hull_meV_per_atom": 0, "magnetic_order_without_4f_moments": "none"}, "notes_on_the_results": {"notes": ["The conductivity isn't settled, since the calculation gives its phonons a mean width of 13.2% of their frequencies, which is too wide for the method, whose limit is 8%. That width may be the method's error, since the crystal has stiff bonds, with phonons up to 952 cm⁻¹, and where such bonds swing, as in a molecular ion, this method can overstate four-phonon scattering. Without four-phonon scattering, whose calculated rates are unsure once they are so high, the mean width would be 6.2%. The fitted force constants give no imaginary phonon.", "The solution itself came to 0.85 W/(m K), as a mean over directions. That and the figures below may be far off, and count as no values. In our tests, crystals that were too anharmonic mostly came out at 0.4 to 0.9 times their measured conductivities, but CuI at 4 times. The force constants were fitted to the forces in 142 randomly displaced supercells, with Born charges found by perturbation theory in our DFT code with r²SCAN.", "By direction, the solution came to 0.94 W/(m K) along a, 0.84 along b and 0.78 along c, and its principal values are 0.75, 0.86 and 0.95. The lowest lies 29° from c.", "The heat capacity is 2.64 MJ/(m³ K). In displacements as large as classical thermal motion's, the cubic forces are 22% of the harmonic ones. The strongest bonds set that figure, which says little of a loosely held atom. Over all the modes, most of which carry little heat, the phonons' widths are on average 13.2% of their frequencies, and would be 6.2% without four-phonon scattering. Four-phonon collisions make 35% of the scattering of those that carry the heat.", "Half of the heat is carried by phonons below 43 cm⁻¹, and nine tenths below 403, in a spectrum that reaches 952 and whose widest gap runs from 505 to 820. Half is carried by free paths of over 3.6 nm, in modes that hold 0.59% of the heat capacity. Half is carried by phonons that are faster than 2.3 km/s, and half by those that live longer than 1.4 ps. These medians follow whichever modes still carry the heat, so more scattering can raise them.", "By frequency, in steps of 50 cm⁻¹ from zero, the shares of the heat are 58, 18, 5, 2, 2, 0, 1, 2, 2 and 6%, with 2% above 500. By branch, counted from the lowest at each wavevector, the first 6 carry 27, 26, 16, 2, 1 and 1%, and the other 66 together 27%.", "These are the 8 modes with the largest shares of the heat on this mesh of 245 wavevectors, each with its number of equivalent wavevectors, its frequency, speed and lifetime, and their joint share: branch 2 at q = (0, 1/7, 0), ×2, 17 cm⁻¹, 2.5 km/s, 22 ps, 5.5%; branch 1 at q = (0, 1/7, 0), ×2, 13 cm⁻¹, 2.4 km/s, 18 ps, 4.5%; branch 2 at q = (1/7, 0, 0), ×2, 19 cm⁻¹, 2.5 km/s, 11 ps, 3.2%; branch 2 at q = (0, 0, 1/5), ×2, 21 cm⁻¹, 2.4 km/s, 6.5 ps, 2.4%; branch 3 at q = (1/7, 0, 0), ×2, 37 cm⁻¹, 4.9 km/s, 1.8 ps, 2.0%; branch 3 at q = (0, 1/7, 0), ×2, 33 cm⁻¹, 4.5 km/s, 2.0 ps, 1.7%; branch 3 at q = (0, 0, 1/5), ×2, 41 cm⁻¹, 3.9 km/s, 1.8 ps, 1.6%; branch 3 at q = (1/7, 0, 1/5), ×2, 48 cm⁻¹, 4.0 km/s, 1.9 ps, 1.6%. The modes nearest Γ also stand for the longer waves that the mesh misses, so their shares, and those of the lowest frequencies, depend on the mesh. The four-phonon rates are sampled at random, so the lifetime and share of a mode that is scattered mostly that way can be far off.", "It would be 31% higher without four-phonon scattering, the same with one isotope of each element, and the same by relaxation times. Tunnelling between modes gives 58% of it, or 0.50 W/(m K), which is left out of the shares of the heat above. Our own correction for the longest sound waves, which phono3py's mesh samples poorly, gives 7% of the conductivity. In grains of 100 nm, whose walls scatter every phonon, it is 0.82 W/(m K), or 96% as much. That includes 0.50 W/(m K) of tunnelling, which was calculated again with the walls' scattering added to the modes' widths. Of the heat in those grains, tunnelling aside, half is carried below 46 cm⁻¹ and nine tenths below 411, and the lowest three branches carry 66%. With tunnelling, the conductivity within such a grain is 0.91 W/(m K) along a, 0.80 along b and 0.76 along c. Tunnelling isn't calculated again for the mean values without four-phonon scattering and with one isotope of each element, but is held at 0.50 W/(m K).", "By the fitted force constants, the lowest optical mode at Γ is 58 cm⁻¹, with 35% of its kinetic energy on Se (21% on Se2 and 14% on Se1), 31% on O and 30% on Pr; and the lowest mode of the waves that double the cell, at q = (0, 0, 1/2), is 24 cm⁻¹, with 35% of its kinetic energy on Se (18% on Se2 and 17% on Se1), 31% on Pr and 29% on O. Under 40 cm⁻¹ the fit can be off by tens of cm⁻¹, and can hide a weak instability. A mode can be low because its atoms are heavy, so these shares needn't show which atom is held most loosely.", "At 600 K its phonons are strongly damped. Heat then also shifts their frequencies, which is left out, and can change the value by a third or more. The widths and the four-phonon share may be too high, and the conductivity too low, since the crystal has stiff bonds, with phonons up to 952 cm⁻¹, and where such bonds swing, as in a molecular ion, this method can overstate four-phonon scattering. The 4f levels of Pr, which scatter phonons and hold heat in a real crystal, are left out.", "A separate calculation of its harmonic spectrum, by frozen waves, found no imaginary mode at its own wavevectors."]}, "run_times": {"this_property": ["Drawing of randomly displaced supercells: 6 s on 4 vCPUs (AMD EPYC).", "Our DFT code, r²SCAN single point, 146 runs: from 6 s (72 atoms, 4 k-points) to 43 s (120 atoms, 4 k-points) on 16 vCPUs, summing to 36 min.", "Our DFT code, r²SCAN DFPT permittivity and Born charges with their ground state (24 atoms, 36 k-points, 4×4×4 k-mesh for the field's response in a reduced basis): 3.3 min on 16 vCPUs (AMD EPYC).", "phono3py and FourPhonon, phonon Boltzmann transport with three-phonon scattering and randomly sampled four-phonon processes, after a fit of force constants to given forces (24 atoms, 245 three-phonon q-points): 18 min on 16 vCPUs (Intel Xeon).", "Together these used 15 vCPU-hours."]}}